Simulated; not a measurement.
{"formula": "Cs2PtI4", "space_group": "I4/mmm", "property": "orbital make-up of the electronic states", "method": {"name": "r²SCAN+rVV10, with Löwdin's projections of the states", "program": "our DFT code", "known_error": "In our tests on 61 crystals, our DFT code and VASP agreed within 0.05 eV on a centre and 1 point on a share nine times in ten, but another choice of orbitals often changes a share by 10 to 60% of itself, and typically moves a centre by 0.1 eV, or by 0.3 for an early metal's d and 0.7 for a metal's p."}, "notes": ["Our DFT code projects the states on free atoms' orbitals, made orthogonal by Löwdin's method, and our own script averages over energy, so counts and shares are approximate.", "A shell's centre is the mean energy of the middle 80% of its filled states, over all its element's atoms, and its marks are the means around their 10% and 90% points. Its count includes its share of the bonds, so a formally empty shell has one too.", "Energies are from the valence-band top, and states are counted down to −12 eV, or −17 for Cs 5p and I 5p. A shell may have gaps between its marks, so its centre is a mean and needn't be a level. Weight in a distant band can pull a mark far out, and the centre too.", "The shares of the highest filled and the lowest empty state are means over any states that are degenerate with them. Those within 0.3 eV can differ, since a flatter band nearby can outweigh that state.", "The rest of the states lies in shells that aren't named, such as most elements' outer s, or in no orbital, as between the atoms. Most metals' empty p shells aren't projected on, so their neighbours' counts and shares take in part of that weight.", "The empty d shell of Cs isn't projected on, so the other atoms' shares take in part of that weight.", "These states are calculated without spin–orbit coupling, which would split Cs 5p, I 5p and Pt 5d.", "The remaining notes are on the crystal's structure and ground state.", "In our tests on compounds of Rh, Ir, Pd, Pt or Au with oxygen or a halogen, the gap in r²SCAN+rVV10 was typically 30 to 50% narrower than HSE06's, which may itself be too wide.", "With spin–orbit coupling a gap in r²SCAN+rVV10 is usually too narrow, so it needn't be nearer the real one than the gap without."], "structure": {"cell": {"a": 8.15, "c": 10.287}, "sites": [["Cs", "4d", 0, 0.5, 0.25], ["Pt", "2a", 0, 0, 0], ["I", "8h", 0.2283, 0.2283, 0]], "relaxed_in": "r²SCAN+rVV10", "starting_structure": "a calculated one from the Alexandria database"}, "values": {"filled_shells": {"Cs 5p": {"electrons_per_atom": 6.0, "centre_eV": -7.52, "lower_mark_eV": -7.6, "upper_mark_eV": -7.4}, "Pt 5d": {"electrons_per_atom": 9.0, "centre_eV": -1.58, "lower_mark_eV": -3.8, "upper_mark_eV": -0.1}, "I 5p": {"electrons_per_atom": 5.4, "centre_eV": -1.66, "lower_mark_eV": -3.7, "upper_mark_eV": -0.3}}, "shares_within_0.3_eV_of_the_valence_band_top_percent": {"I 5p": 52, "Pt 5d": 45, "the rest": 2}, "shares_within_0.3_eV_of_the_conduction_band_bottom_percent": {"I 5p": 52, "Pt 5d": 38, "the rest": 9}, "shares_of_the_highest_filled_state_percent": {"I 5p": 53, "Pt 5d": 45, "the rest": 1}, "shares_of_the_lowest_empty_state_percent": {"I 5p": 51, "Pt 5d": 39, "the rest": 10}}, "ground_state": {"method": "r²SCAN+rVV10", "program": "our DFT code", "energy_above_hull_meV_per_atom": 72, "magnetic_order": "none"}, "notes_on_the_results": {"notes": ["The highest energy at which Cs 5p holds most of the states is −7.42 eV, and the next band begins 2.95 eV above that."]}, "run_times": {"this_property": ["Our DFT code, r²SCAN+rVV10 single point with density of states (7 atoms, 5×5×5 k-mesh, 10×10×10 k-mesh for the density of states): 10 s on 16 vCPUs (AMD EPYC)."]}}